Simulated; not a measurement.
{"formula": "MnPd9Zn2", "space_group": "P4/mmm", "property": "magnetic ground state among collinear orders", "method": {"name": "r²SCAN", "program": "dft", "known_error": "On metals of V to Ni other than oxides and halides in our tests, it told rightly whether a magnet has a net moment or is an antiferromagnet in 82 of 96, made strong magnets' net moments 14% too large on average, and gave moments to 13 of 22 that have no magnetic order. Its competing phases and elements may have used any of our builds. Put on one zero, their energies agreed within 0.13 meV per atom in nine of ten, but about one magnetic run in fifty ended in another state."}, "notes": ["The moments are spins alone, and a site's is that within a sphere whose radius is about 0.4 of its atom's shortest bond.", "A label such as Pd1 counts that element's sites, in the structure's order.", "Plain r²SCAN's moments in the antiferromagnetic metals that we tested were about right where the measured ones are large, but 1 to 2 μB too high where those are about 2 μB or less. Plain r²SCAN also gives moments, small or large, to many metals that have no magnetic order."], "caution": "Some of these results are doubtful; see the notes after them.", "structure": {"cell": {"a": 3.88, "c": 11.651}, "sites": [["Mn", "1a", 0, 0, 0], ["Pd", "1c", 0.5, 0.5, 0], ["Pd", "2e", 0, 0.5, 0.5], ["Pd", "2h", 0.5, 0.5, 0.333], ["Pd", "4i", 0, 0.5, 0.1682], ["Zn", "2g", 0, 0, 0.3361]], "relaxed_in": "r²SCAN", "starting_structure": "a calculated one from the Alexandria database"}, "values": {"magnetic_order": "antiferromagnetic", "kind_of_order_is_decided_in_this_method": true, "net_moment_μB_per_formula_unit": 0.0, "site_moments_μB": {"Mn": [4.14, -4.14], "Pd1": [0.22, -0.22], "Pd3": [0.08, -0.08], "Pd4": [0.15, -0.15]}, "list_of_orders": [{"order": "the ground state's order (spins opposed in none of the Mn–Mn pairs at 3.88 Å and all at 11.65 Å)", "energy_meV_per_magnetic_atom": -3.3}, {"order": "parallel spins", "energy_meV_per_magnetic_atom": 0}, {"order": "spins opposed in 1/4 of the Mn–Mn pairs at 3.88 Å and none at 11.65 Å", "energy_meV_per_magnetic_atom": 7.8}, {"order": "spins opposed in half of the Mn–Mn pairs at 3.88 Å and all at 11.65 Å", "energy_meV_per_magnetic_atom": 53}, {"order": "spins opposed in all of the Mn–Mn pairs at 3.88 Å and all at 11.65 Å", "energy_meV_per_magnetic_atom": 79}]}, "ground_state": {"method": "r²SCAN", "program": "dft", "energy_above_hull_meV_per_atom": 36}, "notes_on_the_results": {"notes": ["By their coarse meshes of k-points, the list's energies can be several meV off.", "Spins are parallel out to 10.98 Å, and opposed in 1/3 of the Mn–Mn pairs at 11.64 Å and in half at 12.28 Å. The spins form alternating (001) layers, 11.7 Å apart.", "This is the lowest state found from seven collinear starts. The list's distances and energies, per Mn, are from rougher runs with fewer k-points, on the structure relaxed from parallel spins. With the full k-points, and relaxed only where that promised a gain, this state lies 12.6 meV per Mn below parallel spins. Relaxing this order promised next to no gain, so its structure is the one to which the parallel start relaxed. The list leaves out further states, from +56 up."]}}